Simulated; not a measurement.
{"formula": "MnS", "space_group": "Fm-3m", "property": "relaxed structure and ground state", "method": {"name": "optB88-vdW", "program": "VASP 6.6.1", "in_general": "The crystal is relaxed with density functional theory in VASP, a plane-wave PAW code, using optB88-vdW, a nonlocal van der Waals functional, with spin. DFT starts from a learned potential's guess (PET-MAD or PET-OMat) where that lies near the starting structure, and from the starting structure too where the guess goes far. A few collinear magnetic orders are tried wherever a moment survives, and the relaxation keeps the starting symmetry unless such an order lowers it. All this is at 0 K, for perfectly ordered crystals, without zero-point energy, spin–orbit coupling or a Hubbard U. VASP gives the energies, forces and stresses, and our own optimiser moves the atoms and the cell, with the stress corrected for the finite cutoff.", "caveats": ["This functional's exchange is a GGA's, which makes a magnetic insulator's gap far too narrow, or closes it. In our test rev-vdW-DF2 gave NiCl₂ 1.0 eV, where HSE06 gave 4.2."]}, "notes": ["This functional's exchange is a GGA's, which makes a magnetic insulator's gap far too narrow, or closes it. In our test rev-vdW-DF2 gave NiCl₂ 1.0 eV, where HSE06 gave 4.2."], "structure": {"cell": {"a": 5.134}, "sites": [["Mn", "4a", 0, 0, 0], ["S", "4b", 0.5, 0.5, 0.5]], "relaxed_in": "optB88-vdW", "starting_structure": "a measured one from the Crystallography Open Database", "before_relaxation": {"space_group": "Fm-3m", "cell": {"a": 5.224}, "sites": [["Mn", "4a", 0, 0, 0], ["S", "4b", 0.5, 0.5, 0.5]]}}, "values": {"volume_Å3_per_atom": 16.92, "density_g_per_cm3": 4.27, "formation_energy_eV_per_atom": -0.641, "band_gap_eV": 0.68, "least_direct_gap_eV": 1.05, "magnetic_order": "antiferromagnetic", "net_spin_moment_μB_per_formula_unit": 0.0, "largest_atomic_spin_moment_μB": 4.08}, "measured": ["Measured at an unlisted temperature: a = 5.224 Å (Wyckoff, Crystal Structures, volume 1, 1963; COD 9008675). The relaxed volume is 5.1% smaller."], "notes_on_the_results": {"notes": ["Relaxed MnS: space group Fm-3m, 2 atoms in the primitive cell, 16.92 Å³ per atom, 4.27 g/cm³", "Neighbours: Mn has 6 S at 2.57 Å [MnS₆ octahedron]. S has 6 Mn at 2.57 Å. The shortest Mn–Mn distance is 3.63 Å.", "Formation energy: −0.641 eV per atom, from antiferromagnetic γ-Mn (space group I4/mmm, not its usual form) and orthorhombic S₈ (space group Fddd).", "Magnetism: antiferromagnetic, with no net moment. Spins are opposed in half of the Mn–Mn pairs at 3.63 Å and in all at 5.13 Å. The spins form alternating (111) layers, 3.0 Å apart. The pairs that S bridges at over 140° are Mn–S–Mn at 5.13 Å (180°), all opposed. The moments within atomic spheres, whose radii are about 0.4 of each atom's shortest bond and so grow with it, are Mn ±4.08 μB.", "This is the lowest state found from five collinear starts. On the structure relaxed from parallel spins, rougher runs with fewer k-points give the states these energies in meV per Mn, by the share of Mn–Mn pairs that are opposed: this order (half at 3.60 Å and all at 5.09 Å), −133; 2/3 at 3.60 Å and 1/3 at 5.09 Å, −52; 1/4 at 3.60 Å and half at 5.09 Å, −49; 2/3 at 3.60 Å and none at 5.09 Å, −21; parallel, 0. With each relaxed and with the full k-points, this state lies 135 meV per Mn below parallel spins. In the list, the states at −52, −49, −21 and 0 are metals.", "This order strains the crystal by up to 0.5%, which is averaged out in the structure above.", "Band gap (optB88-vdW): 0.68 eV, indirect. The least direct gap is 1.05 eV. That is in the zone of the magnetic cell, which is twice as large as the crystal's primitive cell and folds its bands."]}, "run_times": {"this_calculation": ["VASP, optB88-vdW single point, 9 runs (spin-polarised): from 20 s (2 atoms, 6×6×6 k-mesh, light settings) to 90 s (8 atoms, 432 k-points, light settings) on 16 vCPUs, summing to 8.2 min.", "The learned potential PET-OMat, finite-difference Hessian to precondition DFT's relaxation, 3 runs: from 8 s (2 atoms) to 9 s (4 atoms) on 4 vCPUs (Intel Xeon), summing to 25 s.", "VASP, optB88-vdW relaxation, 3 runs (spin-polarised): from 1.7 min (2 atoms, 12×12×12 k-mesh, 4 steps) to 1.9 min (4 atoms, 196 k-points, 3 steps) on 16 vCPUs, summing to 5.4 min.", "VASP, optB88-vdW single point with band energies (4 atoms, 256 k-points, bands at 214 k-points, spin-polarised): 64 s on 16 vCPUs (AMD EPYC).", "Together these used 3.9 vCPU-hours."]}}